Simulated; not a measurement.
{"formula": "SrBi2InO6", "space_group": "R3", "property": "Bader charges", "method": {"name": "r²SCAN, with Bader's analysis of the density", "program": "our DFT code", "known_error": "In our tests on over 100 crystals, our DFT code's and VASP's mean charges of an element differed by 0.01 e in the median, and by about 0.3 e at most, in perchlorates, where our DFT code's match a calculation with all the electrons."}, "notes": ["Sites are numbered by element in the order of the structure's list, and are given only where an element's atoms differ by 0.05 e or more.", "A Bader charge is not an oxidation state: in a salt it's usually smaller, and in an alloy it also counts how the atoms share the space.", "Our own script averages the atoms' charges, and gives any maximum of the density on a bond between two like atoms of a non-metal or metalloid to those atoms.", "Electrons between the atoms, as in an electride, count as an atom's unless the density has a maximum there.", "The values leave out spin–orbit coupling.", "The remaining notes are on the crystal's structure and ground state.", "Without a U, r²SCAN can turn an insulating oxide or halide with moments into a metal.", "r²SCAN can give a metal moments that are too large, or that the real one lacks, and can choose the wrong order."], "caution": "The crystal's structure or ground state is in some doubt; see the notes after the results.", "values": {"mean_charges_e": {"Sr": 1.62, "Bi": 2.02, "In": 1.93, "O": -1.27}, "charges_of_unlike_sites_e": {"Bi1": 2.12, "Bi2": 1.93}, "mean_basin_volumes_Å3": {"Sr": 17.0, "Bi": 17.6, "In": 12.7, "O": 15.0}}, "structure": {"cell": {"a": 5.886, "c": 15.509}, "sites": [["Sr", "3a", 0, 0, 0], ["Bi", "3a", 0, 0, 0.2192], ["Bi", "3a", 0, 0, 0.7275], ["In", "3a", 0, 0, 0.5161], ["O", "9b", 0.0238, 0.3128, 0.1243], ["O", "9b", 0.0791, 0.7069, 0.2838]], "relaxed_in": "r²SCAN", "starting_structure": "a calculated one from the Alexandria database"}, "ground_state": {"method": "r²SCAN", "program": "our DFT code", "energy_above_hull_meV_per_atom": 106, "magnetic_order": "ferromagnetic", "kind_of_order_is_decided_in_this_method": false}, "notes_on_the_results": {"notes": ["The remaining notes are on the crystal's structure and ground state.", "The magnetic order is undecided, since no order with opposed spins was tried.", "By the formula's charges, its Bi has a partly filled s shell, so in the real crystal those ions may split into two valences, and have no moments. In our tests the lowest forms of BaBiO₃, SrBiO₃ and BiO₂ had two Bi sites and no moments."]}, "run_times": {"this_property": ["Our DFT code, r²SCAN single point with Bader charges (10 atoms, 9×9×9 k-mesh, spin-polarised): 36 s on 16 vCPUs (AMD EPYC)."]}}